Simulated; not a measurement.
{"formula": "LiY4S5", "space_group": "I4/m", "property": "plasma frequency and Fermi velocity", "method": {"name": "r²SCAN", "program": "The DFT code and BoltzTraP2 26.3.1", "known_error": "In our tests on 28 metals, its plasma frequencies missed the measured ones by 13% in the median and were mostly too high, most of all in the magnets Fe and FeSn, at 1.7 and 2.6 times the measured."}, "notes": ["BoltzTraP2 interpolated the bands from 395 irreducible k-points. The sums over the Fermi surface are at 300 K, without spin–orbit coupling. The plasma frequency is Drude's, unscreened. All electrons are taken to have one mean free path λ, which isn't calculated. Correlations that make electrons heavier are left out."], "values": {"plasma_frequency_eV": 4.56, "rms_fermi_velocity_1e5_m_per_s": 7.7, "resistivity_times_mean_free_path_1e-16_ohm_m2": 18.7, "lowest_plasma_frequency_eV": 3.89, "highest_plasma_frequency_eV": 5.66, "resistivity_times_mean_free_path_along_best_axis_1e-16_ohm_m2": 12.3, "resistivity_times_mean_free_path_along_worst_axis_1e-16_ohm_m2": 25.3}, "structure": {"cell": {"a": 8.683, "c": 5.491}, "sites": [["Li", "2a", 0, 0, 0], ["Y", "8h", 0.2007, 0.3983, 0], ["S", "2b", 0, 0, 0.5], ["S", "8h", 0.0962, 0.7056, 0]], "relaxed_in": "r²SCAN", "starting_structure": "a calculated one from the Alexandria database"}, "ground_state": {"method": "r²SCAN", "program": "dft", "energy_above_hull_meV_per_atom": 4, "magnetic_order": "none"}, "notes_on_the_results": {"notes": ["The plasma frequency is 3.89 eV in the ab plane and 5.66 along c, with a root mean square of 4.56. On their own k-mesh, these sums have 0.28 states per eV and atom at the Fermi level.", "The resistivity times λ is 25.3 × 10⁻¹⁶ Ω m² in the ab plane and 12.3 along c, with a harmonic mean of 18.7."]}, "run_times": {"this_property": ["r²SCAN single point with band energies (10 atoms, 256 k-points, bands at 56 k-points): 24 s on 4 vCPUs (Intel Xeon).", "r²SCAN single point with band energies, 4 runs (10 atoms, 256 k-points): from 8 s (bands at 320 k-points) to 19 s (bands at 395 k-points) on 16 vCPUs (Intel Xeon), summing to 58 s.", "BoltzTraP2, band interpolation and Boltzmann transport, 3 runs (10 atoms, 5 bands): from 10 s (168 irreducible k-points) to 13 s (56 irreducible k-points) on 4 vCPUs (Intel Xeon), summing to 35 s.", "Together these used 19 vCPU-minutes."]}}